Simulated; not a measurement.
{"formula": "Ce3Ni2B2N3", "space_group": "I4/mmm", "property": "phonon spectrum", "method": {"name": "harmonic phonons by finite displacements in r²SCAN", "program": "The DFT code for the forces and phonopy 4.13 for the interpolation, with our own scripts for the force constants and sums", "known_error": "Our tests against measurement had no spectrum whose electrons changed their state."}, "notes": ["Wavevectors q are in the reciprocal axes of the conventional cell.", "The remaining notes are on the crystal's structure and ground state.", "r²SCAN leaves the 4f electron of trivalent Ce at the Fermi level, which can make an insulator a metal. A partly filled 4f shell has several states in r²SCAN, and a calculation can end in one that is up to 0.1 eV per atom above the lowest.", "r²SCAN can give a metal moments that are too large, or that the real one lacks, and can choose the wrong order."], "caution": "Some of these results are doubtful; see the notes after them.", "values": {"has_imaginary_modes": null, "highest_frequency_cm-1": null, "mean_frequency_cm-1": null, "zero_point_energy_meV_per_atom": null, "vibrational_entropy_J_per_K_mol_atoms": null, "isochoric_heat_capacity_J_per_K_mol_atoms": null}, "structure": {"cell": {"a": 3.577, "c": 20.243}, "sites": [["Ce", "2a", 0, 0, 0], ["Ce", "4e", 0, 0, 0.3724], ["Ni", "4d", 0, 0.5, 0.25], ["B", "4e", 0, 0, 0.1923], ["N", "2b", 0, 0, 0.5], ["N", "4e", 0, 0, 0.1198]], "relaxed_in": "r²SCAN", "starting_structure": "a calculated one from the Materials Project"}, "ground_state": {"method": "r²SCAN", "program": "dft", "energy_above_hull_meV_per_atom": 0, "magnetic_order": "ferromagnetic", "kind_of_order_is_decided_in_this_method": false}, "notes_on_the_results": {"notes": ["The spectrum isn't settled, since shifts of the atoms by about 0.003 Å changed the energy or the moments by more than harmonic forces allow.", "So the following numbers, which the forces give all the same, don't count as values. They may be far off, and show neither that the crystal is stable nor that it would distort. They were found by frozen waves at 14 distinct wavevectors, interpolated by phonopy from a superlattice that is at least 21 Å across. The lowest mode is 53 cm⁻¹ at the zone-boundary point q = (0, 0, 1).", "At Γ the optical modes are at 104 (×2), 106 (×2), 129, 152 (×2), 162, 184, 188, 268 (×2), 287 (×2), 296, 360 (×2), 364 (×2), 423, 449, 464 (×2), 492 (×2), 930 and 951 cm⁻¹. No mode elsewhere is higher.", "On the zone's boundary, where a wave doubles the cell, the lowest mode at each point is 53 cm⁻¹ at q = (0, 0, 1), 104 cm⁻¹ at q = (1/2, 0, 1/2) and 116 cm⁻¹ at q = (1/2, 1/2, 0). The softest has 53% of its kinetic energy on Ce and 36% on Ni, and moves the atoms mostly perpendicular to c. Ni moves furthest.", "The sums over the zone give a mean frequency of 311 cm⁻¹, a zero-point energy of 57.8 meV per atom, and at 298 K an entropy of 22.4 and a heat capacity of 20.3 J/(K·mol of atoms). The lowest gap in the spectrum runs from 344 to 352 cm⁻¹.", "The remaining notes are on the crystal's structure and ground state.", "The magnetic order is undecided, since the lowest states are too close to rank with confidence."]}, "run_times": {"this_property": ["r²SCAN single point (10 atoms, 576 k-points, spin-polarised): 4.5 min on 4 vCPUs (Intel Xeon).", "r²SCAN single point, 113 runs (spin-polarised): from 5.7 min (10 atoms, 576 k-points) to 4.6 h (60 atoms, 96 k-points) on 16 vCPUs, summing to 185 h.", "r²SCAN single point, 3 runs (spin-polarised): from 8.3 min to 46 min (both of those: 30 atoms, 192 k-points) on 32 vCPUs, summing to 67 min.", "r²SCAN single point, with its SCF unconverged, 16 runs (spin-polarised): from 60 min (30 atoms, 192 k-points) to 4.2 h (60 atoms, 96 k-points) on 16 vCPUs, summing to 40 h.", "r²SCAN single point, stopped by an error, 3 runs (spin-polarised): from 37 min (30 atoms, 192 k-points) to 2.8 h (60 atoms, 96 k-points) on 16 vCPUs (Intel Xeon), summing to 6.0 h.", "phonopy, phonon spectrum and thermal properties from given force constants (10 atoms): 2 s on 4 vCPUs (AMD EPYC).", "Together these used 3725 vCPU-hours."]}}